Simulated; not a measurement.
{"formula": "LaPd2Au2Zn", "space_group": "Cmmm", "property": "orbital make-up of the electronic states", "method": {"name": "r²SCAN, with Löwdin's projections of the states", "program": "our DFT code", "known_error": "In our tests on 61 crystals, our DFT code and VASP agreed within 0.05 eV on a centre and 1 point on a share nine times in ten, but another choice of orbitals often changes a share by 10 to 60% of itself, and typically moves a centre by 0.1 eV, or by 0.3 for an early metal's d and 0.7 for a metal's p."}, "notes": ["Our DFT code projects the states on free atoms' orbitals, made orthogonal by Löwdin's method, and our own script averages over energy, so counts and shares are approximate.", "A shell's centre is the mean energy of the middle 80% of its filled states, over all its element's atoms, and its marks are the means around their 10% and 90% points. Its count includes its share of the bonds, so a formally empty shell has one too.", "In our tests against measurement (in arXiv:1505.05245 and arXiv:2007.11150), r²SCAN put the d states of Zn and Cd 1.6 to 3.2 eV too high.", "Energies are from the Fermi level, and states are counted down to −12 eV, or −17 for La 5d and Zn 3d. A shell may have gaps between its marks, so its centre is a mean and needn't be a level. Weight in a distant band can pull a mark far out, and the centre too.", "Densities of states are of both spins, and are converged to about 5%, except beside narrow peaks and in dips. Those at the Fermi level are averaged over about 0.1 eV, so beside a steep edge they take in its tail.", "The d shell of La is wide enough to take in part of the neighbours' states, so its weight in the filled states and at the Fermi level can be too high.", "The f shell of La is empty in the free atom, so its count is mixed in from other states, and its weight in the filled states and at the Fermi level depends much on the projection.", "These states are calculated without spin–orbit coupling, which would split Au 5d."], "caution": "Some of these results are doubtful; see the notes after them.", "values": {"filled_shells": {"La 5d": {"electrons_per_atom": 2.1, "centre_eV": -3.24, "lower_mark_eV": -6.4, "upper_mark_eV": -0.3}, "La 4f": {"electrons_per_atom": 0.2, "centre_eV": -2.72, "lower_mark_eV": -5.8, "upper_mark_eV": -0.3}, "Pd 4d": {"electrons_per_atom": 9.4, "centre_eV": -2.89, "lower_mark_eV": -5.1, "upper_mark_eV": -1.7}, "Au 5d": {"electrons_per_atom": 9.6, "centre_eV": -5.09, "lower_mark_eV": -6.3, "upper_mark_eV": -3.0}, "Zn 3d": {"electrons_per_atom": 10.0, "centre_eV": -7.58, "lower_mark_eV": -7.8, "upper_mark_eV": -6.6}}, "states_at_the_fermi_level_per_eV_per_atom": 0.42, "mean_states_per_eV_per_atom_in_ranges_from_the_fermi_level": {"−1.5 to 0 eV": 0.37, "−0.3 to 0 eV": 0.39, "0 to 0.3 eV": 0.47, "0 to 1.5 eV": 0.6}, "shares_at_the_fermi_level_percent": {"La 5d": 31, "Pd 4d": 17, "Au 5d": 6, "La 4f": 3, "the rest": 43}, "states_at_the_fermi_level_per_eV_per_atom_of_its_element": {"La 5d": 0.77, "La 4f": 0.081, "Pd 4d": 0.21, "Au 5d": 0.07, "Zn 3d": 0.011}}, "structure": {"cell": {"a": 5.653, "b": 9.094, "c": 4.477}, "sites": [["La", "2a", 0, 0, 0], ["Pd", "4f", 0.25, 0.25, 0.5], ["Au", "4i", 0, 0.3395, 0], ["Zn", "2c", 0.5, 0, 0.5]], "relaxed_in": "r²SCAN", "starting_structure": "a calculated one from the Open Quantum Materials Database"}, "ground_state": {"method": "r²SCAN", "program": "our DFT code", "energy_above_hull_meV_per_atom": 52, "magnetic_order": "none"}, "notes_on_the_results": {"notes": ["Within 1.5 eV of the Fermi level the density of states, per eV and atom and averaged over about 0.1 eV, is highest (0.74) at the upper end of that range. Within 1.5 eV of the Fermi level it is lowest (0.27) at −0.65 eV.", "The rest of the states lies in shells that aren't named, such as most elements' outer s, or in no orbital, as between the atoms. At the Fermi level it is so large that the named shells are a poor description. Most metals' empty p shells aren't projected on, so their neighbours' counts and shares take in part of that weight."]}, "run_times": {"this_property": ["Our DFT code, r²SCAN single point with density of states (6 atoms, 8×8×8 k-mesh, 2,940-point k-mesh for the density of states): 20 s on 16 vCPUs (AMD EPYC)."]}}